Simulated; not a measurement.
{"formula": "SiHTe", "space_group": "C2/m", "property": "spin–orbit splittings at the band edges", "method": {"name": "r²SCAN with spin–orbit coupling", "program": "dft", "known_error": "In our tests on 11 semiconductors with no atom heavier than tellurium, r²SCAN's split-off energies were typically 5% under the measured ones (in Carrier and Wei, arXiv:cond-mat/0403409), while its gaps are usually too narrow, and its spin splittings have had only one test against measurement (Sakano et al., arXiv:1205.3005)."}, "notes": ["The bands, and so the gap, were made self-consistent with spin–orbit coupling, with no atom moved.", "The crystal has an inversion, which with time reversal keeps every level twofold, so no band's spins are split.", "Coordinates of k are in the reciprocal axes of the conventional cell.", "The remaining notes are on the crystal's structure and ground state.", "The gap in r²SCAN+rVV10 is typically 20 to 30% too narrow, by our tests."], "values": {"r²SCAN_gap_without_the_coupling_eV": 2.06, "r²SCAN_gap_with_the_coupling_eV": 2.04, "valence_top_at": "near k = (0, 0.13, 0.5)", "conduction_bottom_at": "zone-boundary point k = (0.5, 0.5, −0.5)", "valence_spin_splitting_meV": 0, "valence_spin_splitting_coefficient_α_eV_Å": 0, "conduction_spin_splitting_meV": 0, "conduction_spin_splitting_coefficient_α_eV_Å": 0}, "structure": {"cell": {"a": 12.004, "b": 3.819, "c": 9.062, "beta": 128.4}, "sites": [["Si", "4i", 0.0448, 0, 0.4179], ["H", "4i", 0.2032, 0, 0.5506], ["Te", "4i", 0.4429, 0, 0.1871]], "relaxed_in": "r²SCAN+rVV10", "starting_structure": "a calculated one from the Alexandria database"}, "ground_state": {"method": "r²SCAN+rVV10", "program": "dft", "energy_above_hull_meV_per_atom": 54, "magnetic_order": "none"}, "notes_on_the_results": {"notes": ["Without the coupling, neither edge is a threefold level that lies clear of the other bands, so no split-off energy is given."]}, "run_times": {"this_property": ["r²SCAN single point, 2 runs (6 atoms): 5 s (60 k-points) and 13 s (240 k-points) on 4 vCPUs (Intel Xeon).", "r²SCAN single point with band energies, 3 runs (6 atoms, 60 k-points): from 7 s (bands at 30 k-points) to 13 s (bands at 140 k-points) on 4 vCPUs (Intel Xeon), summing to 29 s.", "r²SCAN+SOC single point with band energies (6 atoms, 60 k-points, with a search for the band edges over many further k-points): 8 s on 16 vCPUs (Intel Xeon).", "Together these used 5.3 vCPU-minutes."]}}